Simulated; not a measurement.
{"formula": "MgZr3P4", "space_group": "P2/c", "property": "Bader charges", "method": {"name": "r²SCAN, with Bader's analysis of the density", "program": "our DFT code", "known_error": "In our tests on over 100 crystals, our DFT code's and VASP's mean charges of an element differed by 0.01 e in the median, and by about 0.3 e at most, in perchlorates, where our DFT code's match a calculation with all the electrons."}, "notes": ["A Bader charge is not an oxidation state: in a salt it's usually smaller, and in an alloy it also counts how the atoms share the space.", "Our own script averages the atoms' charges, and gives any maximum of the density on a bond between two like atoms of a non-metal or metalloid to those atoms.", "Electrons between the atoms, as in an electride, count as an atom's unless the density has a maximum there."], "structure": {"cell": {"a": 6.506, "b": 7.506, "c": 6.482, "beta": 109.42}, "sites": [["Mg", "2e", 0, 0.1168, 0.25], ["Zr", "2e", 0, 0.6211, 0.25], ["Zr", "2f", 0.5, 0.3778, 0.25], ["Zr", "2f", 0.5, 0.8735, 0.25], ["P", "4g", 0.249, 0.3715, 0.4978], ["P", "4g", 0.2497, 0.1265, 0.0021]], "relaxed_in": "r²SCAN", "starting_structure": "a calculated one from the Alexandria database"}, "values": {"mean_charges_e": {"Mg": 1.69, "Zr": 1.82, "P": -1.78}, "mean_basin_volumes_Å3": {"Mg": 5.6, "Zr": 13.6, "P": 25.7}}, "ground_state": {"method": "r²SCAN", "program": "our DFT code", "energy_above_hull_meV_per_atom": 30, "magnetic_order": "none"}, "run_times": {"this_property": ["Our DFT code, r²SCAN single point with Bader charges (16 atoms, 300 k-points): 22 s on 16 vCPUs (Intel Xeon)."]}}